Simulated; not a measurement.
{"formula": "Pd3Ge", "space_group": "Pm-3m", "property": "orbital make-up of the electronic states", "method": {"name": "r²SCAN, with Löwdin's projections of the states", "program": "our DFT code", "known_error": "In our tests on 61 crystals, our DFT code and VASP agreed within 0.05 eV on a centre and 1 point on a share nine times in ten, but another choice of orbitals often changes a share by 10 to 60% of itself, and typically moves a centre by 0.1 eV, or by 0.3 for an early metal's d and 0.7 for a metal's p."}, "notes": ["Our DFT code projects the states on free atoms' orbitals, made orthogonal by Löwdin's method, and our own script averages over energy, so counts and shares are approximate.", "A shell's centre is the mean energy of the middle 80% of its filled states, over all its element's atoms, and its marks are the means around their 10% and 90% points. Its count includes its share of the bonds, so a formally empty shell has one too.", "Energies are from the Fermi level, and states are counted down to −12 eV, or −17 for Ge 4s and Ge 4p. A shell may have gaps between its marks, so its centre is a mean and needn't be a level. Weight in a distant band can pull a mark far out, and the centre too.", "Densities of states are of both spins, and are converged to about 5%, except beside narrow peaks and in dips. Those at the Fermi level are averaged over about 0.1 eV, so beside a steep edge they take in its tail.", "The rest of the states lies in shells that aren't named, such as most elements' outer s, or in no orbital, as between the atoms. Most metals' empty p shells aren't projected on, so their neighbours' counts and shares take in part of that weight."], "caution": "The crystal's structure or ground state is in some doubt; see the notes after the results.", "structure": {"cell": {"a": 3.895}, "sites": [["Pd", "3c", 0, 0.5, 0.5], ["Ge", "1a", 0, 0, 0]], "relaxed_in": "r²SCAN", "starting_structure": "a calculated one from the Alexandria database"}, "values": {"filled_shells": {"Pd 4d": {"electrons_per_atom": 9.3, "centre_eV": -2.87, "lower_mark_eV": -5.0, "upper_mark_eV": -0.9}, "Ge 4s": {"electrons_per_atom": 1.5, "centre_eV": -8.54, "lower_mark_eV": -10.4, "upper_mark_eV": -1.0}, "Ge 4p": {"electrons_per_atom": 2.5, "centre_eV": -4.47, "lower_mark_eV": -6.0, "upper_mark_eV": -1.7}}, "states_at_the_fermi_level_per_eV_per_atom": 0.25, "mean_states_per_eV_per_atom_in_ranges_from_the_fermi_level": {"−1.5 to 0 eV": 1.12, "−0.3 to 0 eV": 0.55, "0 to 0.3 eV": 0.1, "0 to 1.5 eV": 0.38}, "shares_at_the_fermi_level_percent": {"Pd 4d": 95, "Ge 4p": 4, "the rest": 1}, "states_at_the_fermi_level_per_eV_per_atom_of_its_element": {"Pd 4d": 0.31, "Ge 4s": 0.003, "Ge 4p": 0.036}}, "ground_state": {"method": "r²SCAN", "program": "our DFT code", "energy_above_hull_meV_per_atom": 90, "magnetic_order": "none"}, "notes_on_the_results": {"notes": ["Within 1.5 eV of the Fermi level the density of states, per eV and atom and averaged over about 0.1 eV, is highest (2.22) at −1.40 eV. It stays above half of that from −2.43 to −0.93 eV, which reaches beyond those 1.5 eV. Within 1.5 eV of the Fermi level it is lowest (0.084) at +0.20 eV.", "The remaining notes are on the crystal's structure and ground state.", "The crystal lies 90 meV per atom above another structure of this formula, one built by analogy with a form of Pd₃Si, in space group Pnma."]}, "run_times": {"this_property": ["Our DFT code, r²SCAN single point with density of states (4 atoms, 9×9×9 k-mesh, 17×17×17 k-mesh for the density of states): 9 s on 4 vCPUs (AMD EPYC)."]}}